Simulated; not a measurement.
{"formula": "BaZnWF7", "space_group": "P2_1/c", "property": "electric field gradients and quadrupole couplings", "method": {"name": "r²SCAN+U (U = 3 eV on W)", "program": "dft", "known_error": "In our tests on 74 crystals, none a known magnet or with a U, 83 quadrupole couplings lay typically 10% from the measured ones, but small ones can be far off, and in four salts with nearly degenerate d orbitals Fe's Mössbauer splittings were mostly 1.6 to 3 times too large."}, "notes": ["The gradients are for atoms at rest. Vzz is the tensor's principal value of largest size. A coupling is the size of eQVzz/h, for the isotope's tabulated quadrupole moment Q (Stone, IAEA, INDC(NDS)-0833, 2021). A site's number counts its element's sites in the structure's order.", "Spin–orbit coupling is left out, which can move the gradients at and beside W. In our tests it moved some heavy elements' by next to nothing, and Bi's in Bi₂Se₃ by over half.", "We haven't compared a gradient at W with measurement, so the known error doesn't cover it.", "The gradients are those of the magnetic state, whose order, uneven filling of the orbitals or slight distortion can give a site a gradient or an asymmetry that the structure's symmetry forbids. Where it makes a site's atoms differ, the largest is given. An NQR line leaves out the hyperfine field of that order, which would split it.", "The remaining notes are on the crystal's structure and ground state.", "The gap in r²SCAN+U may be too narrow, but a U on Mo or W can also open a gap in a crystal that is really a metal.", "The magnetic orders were compared without spin–orbit coupling, which is strong on W, and can change which is lowest.", "r²SCAN+U can choose the wrong magnetic order, or give one to a crystal that really has none."], "caution": "Some of these results are doubtful; see the notes after them.", "structure": {"cell": {"a": 5.656, "b": 10.124, "c": 9.765, "beta": 92.5}, "sites": [["Ba", "4e", 0.2389, 0.1759, 0.0048], ["Zn", "4e", 0.1858, 0.6061, 0.8078], ["W", "4e", 0.3044, 0.6105, 0.1825], ["F", "4e", 0.0058, 0.7123, 0.2451], ["F", "4e", 0.0984, 0.5406, 0.6282], ["F", "4e", 0.1356, 0.0635, 0.6209], ["F", "4e", 0.2375, 0.7008, 0.9909], ["F", "4e", 0.3705, 0.0466, 0.38], ["F", "4e", 0.3991, 0.538, 0.3724], ["F", "4e", 0.4752, 0.7162, 0.7463]], "relaxed_in": "r²SCAN+U (U = 3 eV on W)", "starting_structure": "a calculated one from the Alexandria database"}, "values": {"sites": {"Ba": {"Vzz_1e21_V_per_m2": -5.18, "asymmetry": 0.91, "isotope": "137Ba", "quadrupole_coupling_size_MHz": 29.6, "highest_NQR_line_MHz": 16.7}, "Zn": {"Vzz_1e21_V_per_m2": -3.86, "asymmetry": 0.37, "Vzz_axis": "towards a neighbouring F", "isotope": "67Zn", "quadrupole_coupling_size_MHz": 11.4, "highest_NQR_line_MHz": 3.33}, "W": {"Vzz_1e21_V_per_m2": -4.2, "asymmetry": 0.77}, "F1": {"Vzz_1e21_V_per_m2": 6.13, "asymmetry": 0.58}, "F2": {"Vzz_1e21_V_per_m2": 6.7, "asymmetry": 0.42}, "F3": {"Vzz_1e21_V_per_m2": 8.33, "asymmetry": 0.79}, "F4": {"Vzz_1e21_V_per_m2": 7.98, "asymmetry": 0.24}, "F5": {"Vzz_1e21_V_per_m2": 9.15, "asymmetry": 0.66}, "F6": {"Vzz_1e21_V_per_m2": 8.26, "asymmetry": 0.38}, "F7": {"Vzz_1e21_V_per_m2": -5.73, "asymmetry": 0.92}}}, "ground_state": {"method": "r²SCAN+U", "program": "dft", "energy_above_hull_meV_per_atom": 40, "magnetic_order": "antiferromagnetic", "kind_of_order_is_decided_in_this_method": false}, "notes_on_the_results": {"notes": ["Where the asymmetry is near 1, Vzz's sign and axis say little.", "The remaining notes are on the crystal's structure and ground state.", "The lowest calculated mixture of competing phases rests on the fitted energy of W, with which that metal's compounds are usually off by 0.1 eV for each of its atoms, and seldom by over 0.3. Alloys and other metal-rich compounds of W are left out in r²SCAN+U, and one of them might lower the mixture.", "The magnetic order is undecided, since the lowest states are too close to rank with confidence.", "The gap depends on the order: in r²SCAN+U and on the same k-points, another state, with a net moment of 1.5 μB per formula unit, has a gap that is 0.14 eV narrower.", "The ground state's band edges weren't searched for again with spin–orbit coupling, so its gap with that may be too wide."]}, "run_times": {"this_property": ["r²SCAN+U single point with electric field gradients (40 atoms, 72 k-points, spin-polarised): 2.0 min on 16 vCPUs (AMD EPYC)."]}}